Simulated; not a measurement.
{"material": "amorphous Hf₀.₆Sc₀.₄O₁.₈ on Ge", "family": "amorphous insulators on silicon, germanium and other cubic channels", "design": {"channel": "Ge", "host": "Hf", "guest": "Sc", "share": 0.4, "nitrogen": 0}, "what": "one periodic stack of amorphous Hf₀.₆Sc₀.₄O₁.₈ and Ge(001), with two interfaces", "formula": "Hf27Sc18Ge88O97", "method": "A stack is periodic, with two abrupt interfaces on Ge(001), and has no native oxide, interlayer, hydrogen or fixed charge. The insulator has just enough extra anions to take the electrons of the faces' cut bonds. The insulator was melted and quenched between the faces by the learned potential PET-MAD, with every mass set to 25 u, under restraints that keep the channel whole, its back bonds free of anions, the anions apart and the film unpolarised. Then r²SCAN relaxed it for up to about eight steps at one k-point, with the channel's inner planes held, and lined up the two sides by the potentials at their atoms. The insulator's edges are medians over 6 cells of the glass alone, which PET-MAD quenched and r²SCAN relaxed. They are from PBE0 with 1/ε∞ of exact exchange, in one snapshot of PET-MAD's zero-point and 300 K vibrations. The channel's edges are HSE06's at r²SCAN's lattice, with the valence edge raised as spin–orbit coupling raises r²SCAN's. The code is our DFT code, but for the channel's lattice and spin–orbit shift and the glass's ε∞, which are VASP's.", "check_against_measurements": {"summary": "This method failed its check, against internal photoemission from one group on 12 channels and photoemission from seven groups on silicon. Between channels, a change in the insulator's conduction edge over the channel's valence edge was 0.68 eV off (root mean square), where 0.5 was allowed and predicting no change gives 0.70. A change of insulator was 0.69 eV off for electrons, against 0.64, and 0.87 for holes, against 0.92. Without silica, both were about twice as far off as predicting no change. Against internal photoemission, the conduction edges of insulators other than silica lay 0.5 eV too low on silicon, on average, and 0.5 eV too high on germanium. Barriers for holes were 0.7 eV too high on average, and Al₂O₃'s and HfO₂'s on silicon 0.9 to 2.3 eV too high. Nine of the alloy channels weren't compared, SiGe among them. The channel's gap, which the barrier for electrons subtracts, is unchecked, as are the density, the permittivity and the bonds.", "properties": {}}, "caveats": ["The potential feels no long-range field, and it sets where the ions near the interface end up, and so the interface's dipole. Melting eight pairs again in r²SCAN moved their mean barriers by up to 0.7 eV, and the standard errors leave that out.", "A stack has a gap if r²SCAN gives it over 0.3 eV at its one k-point. The others are averaged in, and the mean is unsound if they are the majority.", "By our own rule, a cell is partly crystallised if its cations' strongest Bragg peak is over half a perfect crystal's. Glassy ones have 0.15 to 0.4 of it, and some lie between.", "The hybrid's gaps of these glasses can miss those of real films by about 2 eV either way. Silica's is 9.9 eV against a measured 8.9 (Afanas'ev and Stesmans, 2000)."], "against_photoemission": "This very pair wasn't compared. In the check's HfO₂ on Ge, the insulator's conduction edge over the channel's valence edge is 0.52 eV above one group's measured value, and the barrier for holes is within 0.1 eV of what follows from that group's gap of the insulator. This design may miss by another amount.", "this_stack": {"electron_barrier_ev": 3.536, "hole_barrier_ev": 1.921, "r2scan_gap_at_one_k_point_ev": 0.572}, "mean_of_all_stacks": {"electron_barrier_ev": 2.733, "hole_barrier_ev": 2.723, "percent_with_a_gap": 90.0}, "partly_crystallised": false, "strongest_bragg_peak_of_the_cations": 0.215, "mean_atom_of_the_channel_faces": {"bonds_to_insulator_anions": 1.875, "bonds_to_insulator_cations": 0.0, "bonds_along_the_face": 0.0, "share_with_under_four_bonds": 0.125}, "largest_force_left_ev_angstrom": 0.118, "quench_ps": 13.8, "structure_from_learned_potential": {"lattice_angstrom": [[11.361, 0.0, 0.0], [0.0, 11.361, 0.0], [0.0, 0.0, 32.608]], "sites_fractional": [["Ge", 0.9704, 0.9951, 0.438], ["Ge", 0.2856, 0.279, 0.4311], ["Ge", 0.985, 0.4872, 0.4394], ["Ge", 0.2813, 0.7836, 0.4321], ["Ge", 0.5012, 0.9895, 0.4399], ["Ge", 0.7682, 0.2811, 0.4324], ["Ge", 0.498, 0.4805, 0.4341], ["Ge", 0.7658, 0.7649, 0.4515], ["Ge", 0.1296, 0.3845, 0.3935], ["Ge", 0.3913, 0.1275, 0.3929], ["Ge", 0.1228, 0.8886, 0.3951], ["Ge", 0.3842, 0.6273, 0.3933], ["Ge", 0.6329, 0.3833, 0.3868], ["Ge", 0.8695, 0.1293, 0.3911], ["Ge", 0.6379, 0.87, 0.3964], ["Ge", 0.8728, 0.6355, 0.3973], ["Ge", 0.0049, 0.2531, 0.3502], ["Ge", 0.2558, 0.0073, 0.3503], ["Ge", 0.0032, 0.7516, 0.3514], ["Ge", 0.2524, 0.5061, 0.3494], ["Ge", 0.5064, 0.2522, 0.3476], ["Ge", 0.7476, 0.0, 0.3493], ["Ge", 0.5075, 0.7562, 0.3501], ["Ge", 0.7594, 0.5118, 0.3482], ["Ge", 0.125, 0.125, 0.3049], ["Ge", 0.375, 0.375, 0.3049], ["Ge", 0.125, 0.625, 0.3049], ["Ge", 0.375, 0.875, 0.3049], ["Ge", 0.625, 0.125, 0.3049], ["Ge", 0.875, 0.375, 0.3049], ["Ge", 0.625, 0.625, 0.3049], ["Ge", 0.875, 0.875, 0.3049], ["Ge", 0.0, 0.0, 0.2613], ["Ge", 0.25, 0.25, 0.2613], ["Ge", 0.0, 0.5, 0.2613], ["Ge", 0.25, 0.75, 0.2613], ["Ge", 0.5, 0.0, 0.2613], ["Ge", 0.75, 0.25, 0.2613], ["Ge", 0.5, 0.5, 0.2613], ["Ge", 0.75, 0.75, 0.2613], ["Ge", 0.125, 0.375, 0.2178], ["Ge", 0.375, 0.125, 0.2178], ["Ge", 0.125, 0.875, 0.2178], ["Ge", 0.375, 0.625, 0.2178], ["Ge", 0.625, 0.375, 0.2178], ["Ge", 0.875, 0.125, 0.2178], ["Ge", 0.625, 0.875, 0.2178], ["Ge", 0.875, 0.625, 0.2178], ["Ge", 0.0, 0.25, 0.1742], ["Ge", 0.25, 0.0, 0.1742], ["Ge", 0.0, 0.75, 0.1742], ["Ge", 0.25, 0.5, 0.1742], ["Ge", 0.5, 0.25, 0.1742], ["Ge", 0.75, 0.0, 0.1742], ["Ge", 0.5, 0.75, 0.1742], ["Ge", 0.75, 0.5, 0.1742], ["Ge", 0.125, 0.125, 0.1307], ["Ge", 0.375, 0.375, 0.1307], ["Ge", 0.125, 0.625, 0.1307], ["Ge", 0.375, 0.875, 0.1307], ["Ge", 0.625, 0.125, 0.1307], ["Ge", 0.875, 0.375, 0.1307], ["Ge", 0.625, 0.625, 0.1307], ["Ge", 0.875, 0.875, 0.1307], ["Ge", 0.0049, 0.9935, 0.0846], ["Ge", 0.2563, 0.2432, 0.0873], ["Ge", 0.9991, 0.5014, 0.0891], ["Ge", 0.253, 0.7437, 0.0865], ["Ge", 0.5082, 0.9938, 0.0871], ["Ge", 0.747, 0.2516, 0.0842], ["Ge", 0.5061, 0.4931, 0.0837], ["Ge", 0.7562, 0.746, 0.0844], ["Ge", 0.1258, 0.374, 0.0506], ["Ge", 0.386, 0.1193, 0.0444], ["Ge", 0.1316, 0.8617, 0.0401], ["Ge", 0.37, 0.6104, 0.0425], ["Ge", 0.621, 0.3677, 0.0334], ["Ge", 0.8755, 0.121, 0.0437], ["Ge", 0.6343, 0.8738, 0.0408], ["Ge", 0.8874, 0.6211, 0.0407], ["Ge", 0.9927, 0.2668, 0.0064], ["Ge", 0.2768, 0.9793, 0.0023], ["Ge", 0.0436, 0.7059, 0.9939], ["Ge", 0.2369, 0.4818, 0.0002], ["Ge", 0.5088, 0.2113, 0.9893], ["Ge", 0.7425, 0.0195, 0.9968], ["Ge", 0.4844, 0.7555, 0.0041], ["Ge", 0.7824, 0.4815, 0.9948], ["Hf", 0.4003, 0.8249, 0.9167], ["O", 0.3334, 0.2816, 0.5709], ["O", 0.2265, 0.4209, 0.7264], ["O", 0.2253, 0.8152, 0.9207], ["O", 0.2287, 0.2026, 0.4722], ["Sc", 0.4847, 0.081, 0.8854], ["O", 0.922, 0.3655, 0.596], ["O", 0.3413, 0.5794, 0.6314], ["O", 0.8324, 0.1745, 0.8067], ["O", 0.5546, 0.4236, 0.6242], ["O", 0.7952, 0.1838, 0.7214], ["Hf", 0.2555, 0.3391, 0.8469], ["Hf", 0.9706, 0.8578, 0.8115], ["O", 0.989, 0.2692, 0.7518], ["O", 0.7394, 0.9333, 0.6915], ["O", 0.5752, 0.5321, 0.4764], ["O", 0.5207, 0.1586, 0.6591], ["O", 0.9864, 0.7575, 0.9464], ["Hf", 0.6993, 0.4342, 0.6635], ["O", 0.3438, 0.9735, 0.7013], ["Sc", 0.6975, 0.4159, 0.8428], ["O", 0.683, 0.7037, 0.7442], ["O", 0.5718, 0.4776, 0.8827], ["O", 0.6394, 0.7982, 0.8198], ["O", 0.6009, 0.523, 0.8045], ["O", 0.4282, 0.2107, 0.7395], ["O", 0.0365, 0.1449, 0.5954], ["Hf", 0.729, 0.6531, 0.8007], ["O", 0.1992, 0.0501, 0.5474], ["O", 0.5799, 0.3322, 0.5472], ["Hf", 0.3182, 0.8125, 0.6696], ["Sc", 0.149, 0.9885, 0.6004], ["O", 0.3224, 0.1728, 0.8742], ["O", 0.7895, 0.1567, 0.5488], ["Sc", 0.3476, 0.167, 0.6807], ["O", 0.999, 0.894, 0.6145], ["O", 0.5714, 0.6093, 0.5672], ["O", 0.7635, 0.555, 0.9472], ["O", 0.3887, 0.3809, 0.4523], ["O", 0.2359, 0.0515, 0.9582], ["O", 0.8903, 0.9564, 0.8652], ["Hf", 0.4657, 0.8308, 0.8176], ["O", 0.3845, 0.6756, 0.803], ["O", 0.6079, 0.5837, 0.6749], ["O", 0.4981, 0.8526, 0.7552], ["Sc", 0.2909, 0.5635, 0.7608], ["Hf", 0.9655, 0.4861, 0.6425], ["O", 0.034, 0.5227, 0.4884], ["Hf", 0.1918, 0.2562, 0.6041], ["O", 0.9446, 0.7532, 0.6774], ["O", 0.8992, 0.3782, 0.9776], ["O", 0.8397, 0.462, 0.7956], ["Hf", 0.0786, 0.8787, 0.8989], ["O", 0.5579, 0.0443, 0.485], ["Hf", 0.9782, 0.4668, 0.5454], ["O", 0.7615, 0.5891, 0.8616], ["O", 0.242, 0.105, 0.6333], ["Hf", 0.4819, 0.2682, 0.6022], ["O", 0.1473, 0.8548, 0.6875], ["O", 0.3181, 0.4791, 0.8767], ["Sc", 0.2487, 0.4737, 0.6667], ["O", 0.2852, 0.9715, 0.7811], ["Hf", 0.8831, 0.6567, 0.9039], ["O", 0.2867, 0.6892, 0.7138], ["Sc", 0.2486, 0.216, 0.9355], ["O", 0.542, 0.1252, 0.575], ["O", 0.1171, 0.3807, 0.6389], ["Sc", 0.7269, 0.9418, 0.8994], ["O", 0.8998, 0.6957, 0.7959], ["O", 0.6424, 0.1323, 0.9827], ["O", 0.8068, 0.9817, 0.9509], ["O", 0.9774, 0.5106, 0.8869], ["O", 0.9952, 0.0204, 0.7083], ["Hf", 0.163, 0.9761, 0.7318], ["O", 0.3836, 0.8685, 0.9832], ["Sc", 0.9429, 0.1207, 0.8536], ["Hf", 0.222, 0.0411, 0.8366], ["O", 0.3663, 0.9283, 0.8638], ["O", 0.2337, 0.2004, 0.8046], ["O", 0.8807, 0.8765, 0.4531], ["Sc", 0.5105, 0.3707, 0.7602], ["O", 0.0988, 0.5933, 0.6681], ["O", 0.1007, 0.0571, 0.8849], ["Hf", 0.6882, 0.1144, 0.6788], ["O", 0.1418, 0.3093, 0.8931], ["O", 0.6613, 0.381, 0.7242], ["Sc", 0.6637, 0.1252, 0.8089], ["O", 0.8182, 0.0586, 0.6372], ["Hf", 0.6398, 0.4904, 0.5314], ["O", 0.4483, 0.5205, 0.7333], ["Hf", 0.5086, 0.6033, 0.624], ["O", 0.2296, 0.8214, 0.6158], ["Sc", 0.0695, 0.7347, 0.6261], ["O", 0.8788, 0.4286, 0.6956], ["O", 0.1209, 0.4003, 0.812], ["O", 0.1322, 0.583, 0.9765], ["O", 0.8328, 0.9373, 0.7781], ["Sc", 0.0808, 0.7076, 0.7203], ["O", 0.736, 0.2632, 0.6423], ["O", 0.5063, 0.7002, 0.9536], ["Hf", 0.865, 0.1953, 0.6003], ["O", 0.0029, 0.0728, 0.4825], ["Hf", 0.442, 0.0376, 0.7543], ["O", 0.0709, 0.8447, 0.7611], ["O", 0.8113, 0.4893, 0.5305], ["O", 0.333, 0.3142, 0.6484], ["O", 0.4441, 0.1931, 0.9409], ["Hf", 0.9892, 0.3563, 0.9163], ["O", 0.4768, 0.7107, 0.8749], ["O", 0.6154, 0.2917, 0.8074], ["O", 0.0654, 0.2368, 0.9603], ["O", 0.0453, 0.0522, 0.8016], ["O", 0.983, 0.7482, 0.8663], ["O", 0.8836, 0.2655, 0.8846], ["Hf", 0.8276, 0.3477, 0.746], ["O", 0.893, 0.3623, 0.4493], ["O", 0.3831, 0.8849, 0.452], ["O", 0.0182, 0.5876, 0.589], ["Sc", 0.9135, 0.094, 0.7584], ["O", 0.3731, 0.4217, 0.8026], ["O", 0.1372, 0.8766, 0.8416], ["O", 0.1103, 0.6014, 0.77], ["Hf", 0.1579, 0.2884, 0.7576], ["Hf", 0.6295, 0.1649, 0.5254], ["O", 0.5384, 0.939, 0.9166], ["O", 0.0936, 0.3203, 0.5434], ["O", 0.7395, 0.7659, 0.909], ["Hf", 0.118, 0.1637, 0.5152], ["Sc", 0.0041, 0.5406, 0.8133], ["O", 0.6178, 0.0569, 0.7434], ["Sc", 0.6865, 0.8854, 0.7475], ["O", 0.8016, 0.5339, 0.6306], ["O", 0.6826, 0.2608, 0.475], ["Hf", 0.9078, 0.9229, 0.668], ["O", 0.6566, 0.0907, 0.8695], ["O", 0.4993, 0.0288, 0.8134], ["O", 0.4826, 0.7585, 0.6611], ["Sc", 0.624, 0.6301, 0.9109], ["Hf", 0.4443, 0.5449, 0.8439], ["O", 0.2858, 0.3686, 0.969], ["Sc", 0.5236, 0.6714, 0.7181], ["O", 0.1971, 0.1518, 0.7208]]}, "structure_after_r2scan": {"lattice_angstrom": [[11.361, 0.0, 0.0], [0.0, 11.361, 0.0], [0.0, 0.0, 32.608]], "sites_fractional": [["Ge", 0.9641, 0.9975, 0.4391], ["Ge", 0.2766, 0.2747, 0.4355], ["Ge", 0.9772, 0.4858, 0.4411], ["Ge", 0.2825, 0.7878, 0.4274], ["Ge", 0.4998, 0.9865, 0.4388], ["Ge", 0.7565, 0.2812, 0.4344], ["Ge", 0.4909, 0.4772, 0.4356], ["Ge", 0.7662, 0.7672, 0.4568], ["Ge", 0.1244, 0.3811, 0.3939], ["Ge", 0.3845, 0.1274, 0.3931], ["Ge", 0.1162, 0.8905, 0.3952], ["Ge", 0.381, 0.6226, 0.3931], ["Ge", 0.6263, 0.3828, 0.3876], ["Ge", 0.8612, 0.129, 0.3925], ["Ge", 0.6392, 0.8623, 0.3953], ["Ge", 0.8645, 0.6379, 0.3966], ["Ge", 0.9998, 0.2501, 0.3509], ["Ge", 0.254, 0.0046, 0.3503], ["Ge", 0.0002, 0.7496, 0.3515], ["Ge", 0.2485, 0.5022, 0.3495], ["Ge", 0.5031, 0.2503, 0.3479], ["Ge", 0.7453, 0.9976, 0.3492], ["Ge", 0.5046, 0.7537, 0.3499], ["Ge", 0.7563, 0.5091, 0.3486], ["Ge", 0.125, 0.125, 0.3049], ["Ge", 0.375, 0.375, 0.3049], ["Ge", 0.125, 0.625, 0.3049], ["Ge", 0.375, 0.875, 0.3049], ["Ge", 0.625, 0.125, 0.3049], ["Ge", 0.875, 0.375, 0.3049], ["Ge", 0.625, 0.625, 0.3049], ["Ge", 0.875, 0.875, 0.3049], ["Ge", 0.0, 0.0, 0.2613], ["Ge", 0.25, 0.25, 0.2613], ["Ge", 0.0, 0.5, 0.2613], ["Ge", 0.25, 0.75, 0.2613], ["Ge", 0.5, 0.0, 0.2613], ["Ge", 0.75, 0.25, 0.2613], ["Ge", 0.5, 0.5, 0.2613], ["Ge", 0.75, 0.75, 0.2613], ["Ge", 0.125, 0.375, 0.2178], ["Ge", 0.375, 0.125, 0.2178], ["Ge", 0.125, 0.875, 0.2178], ["Ge", 0.375, 0.625, 0.2178], ["Ge", 0.625, 0.375, 0.2178], ["Ge", 0.875, 0.125, 0.2178], ["Ge", 0.625, 0.875, 0.2178], ["Ge", 0.875, 0.625, 0.2178], ["Ge", 0.0, 0.25, 0.1742], ["Ge", 0.25, 0.0, 0.1742], ["Ge", 0.0, 0.75, 0.1742], ["Ge", 0.25, 0.5, 0.1742], ["Ge", 0.5, 0.25, 0.1742], ["Ge", 0.75, 0.0, 0.1742], ["Ge", 0.5, 0.75, 0.1742], ["Ge", 0.75, 0.5, 0.1742], ["Ge", 0.125, 0.125, 0.1307], ["Ge", 0.375, 0.375, 0.1307], ["Ge", 0.125, 0.625, 0.1307], ["Ge", 0.375, 0.875, 0.1307], ["Ge", 0.625, 0.125, 0.1307], ["Ge", 0.875, 0.375, 0.1307], ["Ge", 0.625, 0.625, 0.1307], ["Ge", 0.875, 0.875, 0.1307], ["Ge", 0.0016, 0.9958, 0.0852], ["Ge", 0.2532, 0.246, 0.0882], ["Ge", 0.9962, 0.5038, 0.0898], ["Ge", 0.2493, 0.7469, 0.0867], ["Ge", 0.5051, 0.9965, 0.0872], ["Ge", 0.7439, 0.2529, 0.0847], ["Ge", 0.503, 0.496, 0.0845], ["Ge", 0.7524, 0.749, 0.085], ["Ge", 0.122, 0.3765, 0.0513], ["Ge", 0.3799, 0.1216, 0.0449], ["Ge", 0.1251, 0.8647, 0.0401], ["Ge", 0.3659, 0.6132, 0.0432], ["Ge", 0.6159, 0.3692, 0.0341], ["Ge", 0.8712, 0.1225, 0.0438], ["Ge", 0.6291, 0.8754, 0.0406], ["Ge", 0.881, 0.6224, 0.0417], ["Ge", 0.9864, 0.2711, 0.0078], ["Ge", 0.2697, 0.9831, 0.0031], ["Ge", 0.0336, 0.7084, 0.9954], ["Ge", 0.2302, 0.4868, 0.0013], ["Ge", 0.5029, 0.2127, 0.9905], ["Ge", 0.7358, 0.0219, 0.9975], ["Ge", 0.4759, 0.76, 0.0048], ["Ge", 0.7748, 0.4835, 0.9968], ["Hf", 0.3848, 0.8263, 0.9174], ["O", 0.3192, 0.2644, 0.5722], ["O", 0.2108, 0.4153, 0.7282], ["O", 0.2095, 0.8222, 0.9234], ["O", 0.2169, 0.201, 0.4762], ["Sc", 0.4711, 0.0804, 0.8852], ["O", 0.9102, 0.3569, 0.5966], ["O", 0.3239, 0.5709, 0.6321], ["O", 0.8144, 0.1745, 0.8061], ["O", 0.5333, 0.4159, 0.6262], ["O", 0.7784, 0.1787, 0.7208], ["Hf", 0.24, 0.3375, 0.8471], ["Hf", 0.9537, 0.8544, 0.8123], ["O", 0.9702, 0.2658, 0.7522], ["O", 0.7239, 0.9294, 0.6911], ["O", 0.5648, 0.5324, 0.4778], ["O", 0.5022, 0.15, 0.6594], ["O", 0.9718, 0.756, 0.9483], ["Hf", 0.6811, 0.4265, 0.6638], ["O", 0.3258, 0.9688, 0.702], ["Sc", 0.6779, 0.4153, 0.843], ["O", 0.6679, 0.7011, 0.7452], ["O", 0.5537, 0.4768, 0.8836], ["O", 0.6206, 0.795, 0.8209], ["O", 0.5828, 0.5229, 0.8057], ["O", 0.4091, 0.2061, 0.7399], ["O", 0.0263, 0.1382, 0.5875], ["Hf", 0.7111, 0.6511, 0.8016], ["O", 0.1855, 0.0245, 0.5436], ["O", 0.5663, 0.3266, 0.5495], ["Hf", 0.3002, 0.8075, 0.6707], ["Sc", 0.1373, 0.9786, 0.5987], ["O", 0.31, 0.1735, 0.8755], ["O", 0.7772, 0.1507, 0.5482], ["Sc", 0.3271, 0.1611, 0.6815], ["O", 0.9867, 0.8886, 0.6151], ["O", 0.5589, 0.5989, 0.5684], ["O", 0.7489, 0.5558, 0.9497], ["O", 0.3816, 0.378, 0.4538], ["O", 0.2292, 0.057, 0.9596], ["O", 0.874, 0.9557, 0.8658], ["Hf", 0.4476, 0.8286, 0.8179], ["O", 0.3652, 0.674, 0.8039], ["O", 0.5927, 0.5776, 0.675], ["O", 0.4817, 0.8488, 0.7557], ["Sc", 0.273, 0.5612, 0.7619], ["Hf", 0.9477, 0.479, 0.6443], ["O", 0.0233, 0.522, 0.4898], ["Hf", 0.1755, 0.255, 0.6054], ["O", 0.9261, 0.746, 0.6778], ["O", 0.8908, 0.3804, 0.9795], ["O", 0.8194, 0.4584, 0.7965], ["Hf", 0.0616, 0.8794, 0.8998], ["O", 0.5583, 0.0416, 0.4832], ["Hf", 0.9673, 0.4606, 0.5474], ["O", 0.7435, 0.588, 0.8634], ["O", 0.218, 0.1004, 0.6337], ["Hf", 0.4678, 0.2581, 0.6037], ["O", 0.1287, 0.8492, 0.6881], ["O", 0.2995, 0.4791, 0.8771], ["Sc", 0.2311, 0.4683, 0.6687], ["O", 0.2691, 0.9684, 0.7821], ["Hf", 0.8674, 0.6552, 0.9052], ["O", 0.2663, 0.6837, 0.7147], ["Sc", 0.2419, 0.2215, 0.9366], ["O", 0.5315, 0.1169, 0.5749], ["O", 0.0978, 0.3725, 0.6426], ["Sc", 0.7123, 0.9408, 0.8998], ["O", 0.8826, 0.692, 0.7983], ["O", 0.637, 0.1359, 0.9845], ["O", 0.7961, 0.9814, 0.9513], ["O", 0.9594, 0.5082, 0.8883], ["O", 0.978, 0.0132, 0.7093], ["Hf", 0.1457, 0.9704, 0.7328], ["O", 0.3743, 0.8716, 0.9845], ["Sc", 0.9267, 0.1188, 0.853], ["Hf", 0.2068, 0.0388, 0.8376], ["O", 0.3499, 0.9281, 0.8649], ["O", 0.2151, 0.1969, 0.8058], ["O", 0.8815, 0.8746, 0.4549], ["Sc", 0.4903, 0.3661, 0.7601], ["O", 0.0814, 0.5876, 0.669], ["O", 0.0844, 0.0567, 0.8854], ["Hf", 0.6734, 0.1085, 0.6783], ["O", 0.1308, 0.3106, 0.8948], ["O", 0.6417, 0.3731, 0.7246], ["Sc", 0.6459, 0.1234, 0.8086], ["O", 0.8107, 0.0561, 0.6379], ["Hf", 0.6289, 0.4824, 0.5324], ["O", 0.4302, 0.5175, 0.7339], ["Hf", 0.4906, 0.5957, 0.6247], ["O", 0.2147, 0.8141, 0.6167], ["Sc", 0.0543, 0.7277, 0.6268], ["O", 0.8594, 0.4214, 0.6964], ["O", 0.1027, 0.3958, 0.8131], ["O", 0.1238, 0.5873, 0.9791], ["O", 0.8153, 0.9341, 0.779], ["Sc", 0.062, 0.7021, 0.7209], ["O", 0.7167, 0.2557, 0.6404], ["O", 0.4937, 0.7023, 0.9547], ["Hf", 0.852, 0.1887, 0.5996], ["O", 0.99, 0.0792, 0.4828], ["Hf", 0.4255, 0.0332, 0.7545], ["O", 0.0547, 0.8385, 0.7624], ["O", 0.8004, 0.4816, 0.5311], ["O", 0.3145, 0.3084, 0.649], ["O", 0.4367, 0.1969, 0.9425], ["Hf", 0.9774, 0.354, 0.9171], ["O", 0.4588, 0.71, 0.8762], ["O", 0.5962, 0.2898, 0.8081], ["O", 0.0579, 0.2392, 0.9621], ["O", 0.0279, 0.0485, 0.8014], ["O", 0.9657, 0.7486, 0.8683], ["O", 0.8737, 0.2603, 0.886], ["Hf", 0.8072, 0.3415, 0.7471], ["O", 0.8845, 0.3619, 0.4479], ["O", 0.3828, 0.8816, 0.4508], ["O", 0.0042, 0.5806, 0.5904], ["Sc", 0.8965, 0.09, 0.7582], ["O", 0.3569, 0.4199, 0.8035], ["O", 0.1208, 0.8751, 0.8428], ["O", 0.09, 0.5947, 0.7702], ["Hf", 0.1388, 0.2835, 0.7585], ["Hf", 0.6174, 0.1632, 0.5265], ["O", 0.5231, 0.9402, 0.9175], ["O", 0.0882, 0.3216, 0.5453], ["O", 0.7246, 0.7658, 0.9101], ["Hf", 0.1047, 0.1549, 0.52], ["Sc", 0.9847, 0.5343, 0.8135], ["O", 0.6013, 0.0532, 0.7437], ["Sc", 0.6711, 0.8828, 0.7473], ["O", 0.7843, 0.522, 0.6298], ["O", 0.6691, 0.2726, 0.4773], ["Hf", 0.8938, 0.9159, 0.6681], ["O", 0.6422, 0.0878, 0.8693], ["O", 0.4825, 0.0265, 0.8138], ["O", 0.4637, 0.7514, 0.662], ["Sc", 0.6083, 0.63, 0.911], ["Hf", 0.4259, 0.5446, 0.845], ["O", 0.2798, 0.3749, 0.9699], ["Sc", 0.5093, 0.6666, 0.7183], ["O", 0.1783, 0.1464, 0.7219]]}, "definitions": "The barrier for holes is the channel's valence edge less the insulator's, and that for electrons is the insulator's conduction edge less the channel's. By our own rule, the glass's valence edge passes over one filled level for every 20 anions, which in oxides usually puts it 0.2 to 0.7 eV under the highest, and with nitrogen can put it further. Its conduction edge passes over up to as many empty levels that are spread over fewer than ten atoms.", "run_times": ["r²SCAN and HSE06 on the channel's crystal in our DFT code (8 atoms): 44 s on 16 vCPUs (Intel Xeon).", "melt, quench and vibrations of the glass with PET-MAD, 6 runs (98 atoms): 1,134 to 1,281 s each on 4 vCPUs (Intel Xeon).", "r²SCAN relaxation of the glass in our DFT code, 6 runs (98 atoms): 154 to 332 s each on 16 vCPUs (AMD EPYC, Intel Xeon).", "levels of the glass in our DFT code, once with HSE06 and twice with dielectric-dependent PBE0, 6 runs (98 atoms): 350 to 711 s each on 16 vCPUs (AMD EPYC, Intel Xeon).", "melt and quench of the insulator on the channel with PET-MAD, 10 runs (230 atoms): 973 to 1,618 s each on 16 vCPUs (AMD EPYC).", "r²SCAN relaxation of the stack in our DFT code, 10 runs (230 atoms): 414 to 896 s each on 16 vCPUs (AMD EPYC, Intel Xeon)."]}